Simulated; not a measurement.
{"formula": "Na2HgO2", "space_group": "I4/mmm", "property": "point defect", "of": {"defect": "interstitial H"}, "method": {"name": "DD-RSH-CAM supercell at one k-point, with the atoms held where r²SCAN left them after a search in PBEsol, and corrected for its size", "program": "VASP 6.6.1, with our DFT code for the band gap and the permittivities, and pydefect 0.10.1 for the correction"}, "notes": ["Charges from +1 to −1 were calculated, in a supercell of 60 atoms whose images lie 9.8 Å apart. There, at one mean-value k-point, away from Γ, VASP relaxed ten defect structures with PBEsol, and then, with r²SCAN, the best at each charge that the defect held. A relaxation stops, often at its first step in the second functional, once it is predicted to gain under 4 meV more in the first or 8 meV in the second, and that gain is counted. One that runs out of steps may have up to 50 meV left. The size correction (after Kumagai and Oba) uses a static permittivity of 5.8 to 7.3 by axis.", "Only its likeliest places were calculated, so a lower one may have been missed. Only the nearest neighbours are listed, so longer bonds may be left out.", "In our tests on nine oxides of Zn, Cd or main-group metals, DD-RSH-CAM's gap was always wider than the measured one, by 0.7 eV on average. So this gap may be too wide, and levels may lie nearer one edge or both than is given.", "The remaining notes are on the crystal's structure and ground state.", "The gap in r²SCAN is typically 20 to 30% too narrow, by our tests."], "caution": "Some of these results are doubtful; see the notes after them.", "structure": {"cell": {"a": 3.388, "c": 13.296}, "sites": [["Na", "4e", 0, 0, 0.3229], ["Hg", "2a", 0, 0, 0], ["O", "4e", 0, 0, 0.1487]], "relaxed_in": "r²SCAN", "starting_structure": "a measured one from the Crystallography Open Database"}, "values": {"host_band_gap_eV": 4.6, "stable_charges": [1, 0, -1], "further_charges_may_be_stable": true, "transition_levels": [{"charges": "+1/0", "above_valence_band_eV": 3.59, "below_conduction_band_eV": 1.01}, {"charges": "0/-1", "above_valence_band_eV": 4.01, "below_conduction_band_eV": 0.59}]}, "ground_state": {"method": "r²SCAN", "program": "our DFT code", "energy_above_hull_meV_per_atom": 0, "magnetic_order": "none"}, "notes_on_the_results": {"notes": ["VASP then ran DD-RSH-CAM on five of the defect's structures and on the perfect cell, with the atoms held. Those are the states that were stable in r²SCAN or might become so, and the hybrid hasn't tested any other charge. The valence-band top is the perfect cell's highest level, moved by r²SCAN's step from its k-point to the true top, and the gap of 4.6 eV is DD-RSH-CAM's by our DFT code. These values leave out spin–orbit coupling, which narrows the ground state's gap by 0.09 eV. DD-RSH-CAM's share of exact exchange falls from 100% at short range to 29% at long range, which is the inverse of the crystal's electronic permittivity, and is half way between at 0.4 Å.", "As the Fermi level rises through the gap, the defect's charge goes from +1 to 0, then −1. (+1/0) lies 3.59 eV above the valence-band top and 1.01 eV below the conduction-band bottom. (0/−1) lies 4.01 eV above the valence-band top and 0.59 eV below the conduction-band bottom.", "Counting from the valence-band top, the study from r²SCAN's energies, in HSE06's gap of 3.0 eV, has (+1/0) at 1.67 eV. That puts (+1/0) 1.28 eV below HSE06's conduction-band bottom. That study's energy at a charge of 0 isn't plain r²SCAN's, whose self-interaction tends to spread a carrier. The trapped electron's energy is taken from its orbital, as calculated in the same structure without that carrier. Not all of that study's levels are settled.", "At a charge of +1, it has 1 O at 1.05 Å. At a charge of 0, with one unpaired electron and 52% of the atoms' spin on one O, it has 1 O at 0.98 Å. At a charge of −1, it has 1 O at 0.98 Å, and one Hg atom has moved 0.9 Å away from it.", "At a charge of 0, DD-RSH-CAM leaves a force of 0.8 eV/Å, net of any in the perfect cell, on an atom, so that state might gain up to some tenths of an eV by relaxing. With self-interaction taken out, the study in r²SCAN traps an electron 1.28 eV from the conduction-band bottom, at a charge of 0. Methods can differ by half an eV or more on such a carrier, even on one structure.", "In r²SCAN the lowest state at a charge of −1 came from the proton's own structure, and lies 0.41 eV below the best from the other starting structures. From +1 to that state the H stays bonded to O, and one Hg–O bond lengthens from 2.05 to 2.59 Å.", "No starting structure put a second electron into the first one's distortion, so a state with two may lie lower than any here, which would deepen its level or add one.", "The remaining notes are on the crystal's structure and ground state.", "Learned potentials relaxed some other structures of this formula and put them higher, and DFT didn't calculate them, so one may still be lower."], "on_the_method": {"known_error": "This sort of defect wasn't checked systematically, but donors' levels deeper than 0.1 eV were 0.4 eV from measured ones on average, and anion vacancies' 0.2 eV."}}, "run_times": {"this_property": ["Our DFT code, r²SCAN DFPT permittivity and Born charges with their ground state (5 atoms, 243 k-points, further k-points of its own for the field's response): 14 s on 4 vCPUs (AMD EPYC).", "Our DFT code, RPA@r²SCAN dielectric matrix at one q-point with its ground state (5 atoms, 9 k-points, 685 empty bands, 150 eV screening cutoff): 7 s on 4 vCPUs (AMD EPYC).", "Our DFT code, DD-RSH-CAM single point (5 atoms, 147 k-points): 18 s on 16 vCPUs (AMD EPYC).", "Our DFT code, DD-RSH-CAM's screened stand-in single point with band energies, 2 runs (5 atoms, 147 k-points): 19 s (bands at 2 k-points) and 23 s (bands at 1 k-point) on 16 vCPUs.", "Our DFT code, r²SCAN single point (5 atoms, 147 k-points): 3 s on 4 vCPUs (AMD EPYC).", "Our DFT code, HSE06 single point with band energies, 2 runs (5 atoms, 147 k-points): 14 s (bands at 1 k-point) and 19 s (bands at 2 k-points) on 16 vCPUs (AMD EPYC).", "Our DFT code, r²SCAN single point with band energies (5 atoms, 243 k-points, bands at 4 k-points): 5 s on 4 vCPUs (AMD EPYC).", "Our DFT code, r²SCAN DFPT Γ-point phonons, permittivity and Born charges with their ground state (5 atoms, 243 k-points, further k-points of its own for the field's response): 24 s on 4 vCPUs (AMD EPYC).", "pydefect, finite-size charge corrections, 19 runs: 2 to 3 s each on 4 vCPUs (AMD EPYC), summing to 49 s.", "Its runs, timed or not, include those on the perfect crystal, and the semilocal search for the defect's structures."]}}